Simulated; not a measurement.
{"step": "Ta(CH3)2NCl2* + H* → Ta(CH3)NCl2* + CH4*", "face": "ε-TaN(10-11)", "about": "Part of a network of reactions for the thermal atomic layer deposition of TaN on itself. The slab was cut from the crystal at rev-vdW-DF2's lattice (a = 5.210, c = 2.913 Å), and is 9.2 Å thick, with its lowest 58% of atoms held and N outermost. In rev-vdW-DF2 it had the lowest surface energy of 12 endings with the film's own formula, of 4 low-index faces that aren't polar, each in its smallest cell. In rev-vdW-DF2's tests of this slab with Cl, CO and an adatom, a finer k-mesh than the energies' moved an energy of adsorption by up to 0.02 eV (0.7%), a wider cell (where the site was the same) by 0.006 eV (0.3%), and more held layers by 0.03 eV (1.1%), where the percentages are of those energies' mean size. Vibrations are taken on a rigid slab, so by the reduced mass the stretch of a bond to one of its N, other than H's, can be a quarter or more too low. The film is taken to be this form of the crystal, though it may grow in another, or be amorphous.", "method": "Plane-wave PAW DFT in our DFT code. rev-vdW-DF2 made the structures and vibrations, from starts that learned potentials proposed, and r²SCAN+rVV10, optB88-vdW and RPBE are single points on those structures. optB88-vdW is close kin to rev-vdW-DF2, so their agreement shows little, and RPBE has no dispersion, so it binds large fragments too weakly. A star marks what is adsorbed. Each fragment is alone in its cell on a clean face, where a film that grows is crowded and rough. Energies are electronic, with no zero-point energy unless they say so. The slab is Ta48N48, with its lowest 56 atoms held, in a cell of 1.12 nm² by 27.5 Å, with a dipole correction. Its k-mesh is 2×2 shifted for structures and 3×3 shifted for energies, which are extrapolated from a Gaussian smearing of 0.2 eV. Each energy had a search for lower electronic states. rev-vdW-DF2's also tested for a magnet, and the other methods have spin only where it found one. Wavenumbers are with the slab held still, so by the reduced mass the stretch of a bond to one of its atoms is too low, by up to about half where that atom is much the lighter. Reactants and products are each at their lowest found, and apart, from runs that aren't among those timed here. Atoms count as bonded within 1.22 times the sum of their covalent radii plus 0.1 Å, and hollows of different stacking aren't told apart.", "search": "The learned potential PET-MAD began 18 scans and 40 guesses with the bonds half made, and refined the lowest, which it also tried at 24 other places. Another learned potential climbed from 32 copies of the lowest tops. DFT tried 3 of the lowest paths, and a lower one may exist. Moves between sites and conformers are taken to be faster than the step. One calculator jumped between all these structures, which is the likely cause of any warning on its trajectory's energy.", "known_errors": ["Against 15 barriers of small molecules on Ru, Rh, Ir and NiAl, derived from measurements (three are those of functionals that match molecular beams, one of them RPBE), the mean absolute error was 0.41 eV (46% of the mean size) in rev-vdW-DF2, 0.50 (55%) in r²SCAN+rVV10, 0.35 (39%) in optB88-vdW and 0.16 (18%) in RPBE. On average rev-vdW-DF2 put the 7 from the gas 0.56 eV (77%) too low, the 5 splittings on the surface 0.29 eV (31%) too low and the 3 recombinations 0.28 eV (22%) too high. In rev-vdW-DF2, 29 differences between them of over 0.2 eV (0.87 on average) were 58% off, and 86% had the right sign. So rev-vdW-DF2 missed our pass mark (0.2 eV and 25%, with differences under 50% off and 85% right in sign). RPBE met it. Trends between faces are barely tested. No measured case had a halogen, a precursor or a large ligand, or was on Mo or a silicide.", "In all 26 whole reactions that were checked against tabulated enthalpies (of metal halides, carbonyls and RuO₄), all four methods put the way from the gaseous precursor to the film too far uphill, by a mean 1.6 to 1.9 eV a molecule (47% to 57% of the mean size). Their spread doesn't show this error, and how it's shared among the steps is unknown.", "A random 162 steps were searched again on PET-MAD alone, about three times as hard and from another seed. In rev-vdW-DF2 its top was over 0.1 eV lower (about 14% of a typical barrier) in 24, and that much higher in 11. Only 10 of the lower ones were converged saddles that lead to the products, and those were at most 0.5 eV lower.", "As a test of the program alone, VASP made r²SCAN+rVV10 single points on the same structures for 1099 steps of smaller fragments without spin. Its barriers differed from our DFT code's by a mean 0.004 eV (0.6% of their mean size), and by at most 0.03."], "outcome": "The top is a saddle that was converged on DFT's forces, with a negative curvature along its mode. DFT relaxations from its two sides gave the structures before and after it. Those could stop at 0.05 eV/Å, so either may be a shelf and no true minimum.", "top_above_the_reactants_eV": {"rev-vdW-DF2": 1.79, "r²SCAN+rVV10": 1.89, "optB88-vdW": 1.88, "RPBE": 1.7, "range": "0.19 eV, 10% of their mean size (0.10 eV without RPBE)"}, "reaction_energy_eV": {"rev-vdW-DF2": -0.18, "r²SCAN+rVV10": -0.14, "optB88-vdW": -0.19, "RPBE": -0.42, "range": "0.28 eV, 120% of their mean size (0.05 eV without RPBE)", "signs": "agree"}, "rates": {"about": "By transition-state theory, at kT/h over the highest in free energy of the top and the two sides, with no tunnelling, diffusion or count of equivalent paths. Where two fragments meet, a constant is per site, and is to be multiplied by both coverages. The adsorbate's atoms vibrate harmonically on a rigid slab, with imaginary modes and those under 50 cm⁻¹ raised to that, which understates the entropy of what is loosely bound.", "°C": [200, 300, 400], "forward": {"rev-vdW-DF2_zero_point_change_to_the_top_eV": 0.0, "rev-vdW-DF2_prefactor_over_the_top_at_300_°C_per_s": "1.3e+13", "log10_rate_constant_per_s": {"rev-vdW-DF2": [-6.1, -2.7, -0.3], "r²SCAN+rVV10": [-7.1, -3.5, -1.0], "optB88-vdW": [-7.0, -3.5, -1.0], "RPBE": [-5.1, -1.9, 0.4], "range": [2.0, 1.6, 1.4], "range_without_RPBE": [1.0, 0.8, 0.7]}}, "backward": {"rev-vdW-DF2_zero_point_change_to_the_top_eV": -0.07, "rev-vdW-DF2_prefactor_over_the_top_at_300_°C_per_s": "1.9e+11", "log10_rate_constant_per_s": {"rev-vdW-DF2": [-9.0, -5.5, -3.0], "r²SCAN+rVV10": [-9.5, -5.9, -3.4], "optB88-vdW": [-10.0, -6.3, -3.7], "RPBE": [-10.5, -6.8, -4.1], "range": [1.5, 1.3, 1.1], "range_without_RPBE": [1.0, 0.8, 0.7]}}}, "in_rev-vdW-DF2": {"apart": {"Ta(CH3)2NCl2*": "Ta to 1 N and 2 Ta; Cl to 1 Ta (×2); N to 2 Ta", "H*": "H to 2 Ta", "Ta(CH3)NCl2*": "Ta to 1 N and 2 Ta; Cl to 1 Ta (×2); N to 2 Ta", "CH4*": "C to 1 Ta; H to 1 Ta"}, "along_the_path": {"before": {"eV_against_the_top_on_the_structures_mesh": -0.12, "parting_Ta1–C6_Å": 2.21, "forming_C6–H13_Å": 2.1, "bonded": "Ta to 1 N and 3 Ta; Cl to 1 Ta (×2); N to 2 Ta; H to 1 N"}, "top": {"eV_against_the_top_on_the_structures_mesh": 0.0, "parting_Ta1–C6_Å": 2.35, "forming_C6–H13_Å": 1.55, "bonded": "Ta to 1 N and 3 Ta; Cl to 1 Ta (×2); N to 2 Ta; H to 1 N"}, "after": {"eV_against_the_top_on_the_structures_mesh": -1.75, "parting_Ta1–C6_Å": 4.59, "forming_C6–H13_Å": 1.11, "bonded": "Ta to 1 N and 3 Ta; C to 1 Ta; Cl to 1 Ta (×2); N to 2 Ta"}}, "at_the_top": {"bonds_to_the_slab_Å": {"Ta1–N(s)": [2.28], "Ta1–Ta(s)": [3.01, 3.11, 3.63], "Cl10–Ta(s)": [2.52], "Cl11–Ta(s)": [2.48], "N12–Ta(s)": [2.04, 2.19], "H13–N(s)": [1.19]}, "own_bonds_Å": {"Ta1–C2": 2.21, "Ta1–C6": 2.35, "Ta1–Cl10": 2.5, "Ta1–Cl11": 2.61, "Ta1–N12": 1.87, "Ta1–H13": 2.01}, "bader_charge_e": -1.08, "bader_charges_e": {"Ta1": 2.09, "C2": -0.42, "C6": -0.44, "Cl10": -0.6, "Cl11": -0.64, "N12": -1.45}, "work_function_eV": {"clean": 4.28, "with_it": 4.59}, "d_band_centre_of_the_bonded_atoms_when_clean_eV": 0.9, "largest_move_of_a_slab_atom_Å": 0.16, "wavenumbers_cm-1": "593i 53 61 84 96 102 127 140 152 174 205 243 265 272 284 355 366 431 435 478 517 571 698 847 883 1019 1168 1188 1351 1378 1394 1406 1650 2840 2908 2981 2987 3018 3040", "structure_Å": "Ta1 0.00 0.00 1.65; C2 -0.25 0.77 3.71; H3 -1.04 1.53 3.79; H4 0.68 1.20 4.13; H5 -0.54 -0.07 4.36; C6 2.14 -0.33 2.55; H7 3.03 -0.84 2.13; H8 1.93 -0.82 3.51; H9 2.44 0.72 2.74; Cl10 -2.47 0.36 1.77; Cl11 -0.82 -2.46 1.95; N12 0.21 1.53 0.61; H13 1.74 -0.89 1.16; Ta(s) 0.74 0.48 -1.23; Ta(s) -2.70 0.40 -0.73; Ta(s) -0.52 -2.19 -0.50; N(s) 1.23 -1.15 0.12; Ta(s) -0.50 3.10 -0.49"}}, "run_times": ["a search for a fragment's poses with the learned potential PET-MAD (108 atoms): 900 s on 16 vCPUs (AMD EPYC).", "a search for a step's saddles with the learned potential PET-MAD (109 atoms): 2,281 s on 16 vCPUs (Intel Xeon).", "rev-vdW-DF2 search for a saddle and its ends in our DFT code, with the learned potential PET-MAD choosing the steps, 2 runs (109 atoms): 1,441 to 2,920 s each on 16 vCPUs (Intel Xeon).", "rev-vdW-DF2 relaxation of a slab in our DFT code (96 atoms): 72 s on 16 vCPUs (AMD EPYC).", "rev-vdW-DF2 single point on a slab in our DFT code, with a search for lower electronic states, 3 runs (96 to 109 atoms): 88 to 674 s each on 16 vCPUs (AMD EPYC, Intel Xeon).", "r²SCAN+rVV10 single point on a slab in our DFT code, with a search for lower electronic states, 2 runs (96 to 109 atoms): 280 to 317 s each on 16 vCPUs (AMD EPYC).", "optB88-vdW single point on a slab in our DFT code, with a search for lower electronic states, 2 runs (96 to 109 atoms): 127 to 559 s each on 16 vCPUs (Intel Xeon).", "RPBE single point on a slab in our DFT code, with a search for lower electronic states, 2 runs (96 to 109 atoms): 103 to 163 s each on 16 vCPUs (AMD EPYC, Intel Xeon).", "searches for saddles and their ends with a learned potential, and not DFT (109 atoms): 22 s on one shared H100.", "rev-vdW-DF2 force constants of an adsorbate by finite differences in our DFT code, 3 runs (109 atoms): 764 to 867 s each on 16 vCPUs (AMD EPYC)."]}